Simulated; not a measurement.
{"formula": "V2Fe21B6", "space_group": "Fm-3m", "property": "magnetocrystalline anisotropy and orbital moments", "method": {"name": "r²SCAN with spin–orbit coupling, by second variation with a local stand-in for r²SCAN's exchange–correlation kernel in the spins' response", "program": "dft", "known_error": "We haven't tested its orbital moments against measurements."}, "notes": ["In the calculated order, spins are parallel out to 2.36 Å, and opposed in all of the Fe2–V pairs at 2.43 Å and in none of the Fe2–Fe2 pairs at 2.52 Å. An element's sites are numbered as they come in the structure. The real crystal's pattern can be another.", "Orbital moments are means over a site's atoms, within atomic spheres, in second variation, and positive where parallel to the atom's spin.", "The finest k-mesh has 125 points, with 167 empty bands and a smearing of 0.1 eV.", "The remaining notes are on the crystal's structure and ground state.", "r²SCAN puts the magnetic metals Cr, Fe and Co too low in energy beside many of their compounds, so one that has been made can seem unstable, most of all where that element is among its competing phases.", "r²SCAN can give a metal moments that are too large, or that the real one lacks, and can choose the wrong order."], "structure": {"cell": {"a": 10.653}, "sites": [["V", "8c", 0.25, 0.25, 0.25], ["Fe", "4a", 0, 0, 0], ["Fe", "32f", 0.3817, 0.3817, 0.3817], ["Fe", "48h", 0, 0.1717, 0.1717], ["B", "24e", 0.2753, 0, 0]], "relaxed_in": "r²SCAN", "starting_structure": "a calculated one from the Alexandria database"}, "values": {"anisotropy_constant_MJ_per_m3": null, "spin_magnetisation_T": 1.77, "orbital_moments_μB": {"spins along a": {"V": -0.032, "Fe1": 0.046, "Fe2": 0.054, "Fe3": 0.053}}}, "ground_state": {"method": "r²SCAN", "program": "dft", "energy_above_hull_meV_per_atom": 48, "magnetic_order": "ferrimagnetic"}, "notes_on_the_results": {"notes": ["Spin–orbit coupling is added to the collinear state by second variation. In r²SCAN the spin moments within atomic spheres are V −1.78, Fe1 3.08, Fe2 2.29, Fe3 2.58, B −0.21 μB.", "The crystal and its order are cubic, so to second order in the coupling no direction is favoured. The fourth-order constant that is left isn't calculated. In a metal it is usually some hundredths of a MJ/m³, but can be much more where an atom has a large orbital moment."]}, "run_times": {"this_property": ["r²SCAN single point with force-theorem magnetic anisotropy (29 atoms, 5×5×5 k-mesh, spin-polarised): 56 s on 16 vCPUs (Intel Xeon)."]}}